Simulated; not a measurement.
{"formula": "Ba2Cu5Al5", "space_group": "Amm2", "property": "optical response and colour of a metal", "method": {"name": "r²SCAN", "program": "dft", "known_error": "In our tests on 21 metals, its reflectance near 633 nm missed the measured one by 4 percentage points in the median, but by 19 to 28 in copper, TiN and AuAl₂, and in an earlier test by 38 in VN."}, "notes": ["The spectrum is that of independent particles, without local fields or spin–orbit coupling. The free electrons' damping isn't calculated, but taken as 0.1 eV. The transitions between bands are smeared by 0.1 eV, and their lifetimes, which would smooth peaks and dips, are left out.", "A reflectance is a flat surface's at normal incidence, and the colour is that of its mirror reflection in daylight. They and ε are means over polarisations. The film is free-standing and has that mean ε, and the sunlight is AM1.5G. The sphere is far smaller than the wavelength, and a value for a range is a mean over photon energy.", "r²SCAN puts the filled d bands of Cu too high, so any transitions from them begin too low, in a true metal by some tenths of an eV.", "The lowest plasmon is taken as the first energy at which ε₁ rises through zero with an ε₂ under 2, or under 5 if that zero is sharp. The strongest peak of energy loss can lie far higher. Over 8 eV ε₁ often grazes zero, so the plasmon can be many eV wide, and another zero could have counted. Its energy hasn't been tested against measurement."], "structure": {"cell": {"a": 5.305, "b": 10.733, "c": 8.054}, "sites": [["Ba", "2a", 0, 0, 0], ["Ba", "2b", 0.5, 0, 0.323], ["Cu", "2a", 0, 0, 0.5859], ["Cu", "4d", 0, 0.2029, 0.3797], ["Cu", "4e", 0.5, 0.2004, 0.9178], ["Al", "2b", 0.5, 0, 0.7523], ["Al", "8f", 0.2469, 0.2018, 0.6467]], "relaxed_in": "r²SCAN", "starting_structure": "a guess, made by putting other elements into another crystal's structure, and relaxing or resizing it with learned potentials"}, "values": {"unscreened_plasma_energy_of_free_electrons_eV": 2.78, "least_unscreened_plasma_energy_over_polarisations_eV": 2.56, "polarisation_of_plasmon_and_onset": "along a", "lowest_plasmon_eV": 11.37, "interband_onset_eV": null, "reflectance_percent": {"450 nm": 56, "550 nm": 57, "633 nm": 60, "650 nm": 59}, "permittivity_at_633_nm": {"ε1": -3.7, "ε2": 27}, "interband_ε2": {"0.5 eV": 76, "0.75 eV": 47, "1 eV": 33, "1.25 eV": 25, "1.5 eV": 26, "2 eV": 25, "3 eV": 13, "5 eV": 5.5}, "plasmonic_quality_−ε1/ε2_at_633_nm": 0.14, "colour_CIELAB": {"L*": 81, "a*": 2, "b*": 1, "C*": 2}, "sunlight_absorbed_by_an_opaque_piece_percent": 41, "daylight_through_a_10_nm_film_percent": 21, "width_of_hyperbolic_range_eV": 0.0, "absorption_of_a_small_sphere_in_water_um2_per_um3": {"400 to 700 nm": 15, "700 to 1350 nm": 5.0}, "mean_interband_ε2_from_800_to_2500_nm": 37}, "ground_state": {"method": "r²SCAN", "program": "dft", "energy_above_hull_meV_per_atom": 21, "magnetic_order": "none"}, "notes_on_the_results": {"notes": ["The free electrons' plasma energy is 2.78 eV (2.9 along a, 2.6 along b and 2.8 along c). The plasmon is given for light polarised along a, where the crystal conducts best. That polarisation's ε₁ first rises through zero at 1.14 eV, but with an ε₂ of 22 that is too damped to count as a plasmon. The lowest zero that is sharp, or has little loss, is the plasmon at 11.37 eV.", "For light polarised along a, the ε₂ of the transitions between bands is already over 1 at 0.3 eV, the lowest energy that is looked at, so no onset is given. A clear window, in which it stays under 1 just above the plasmon, is looked for only where the plasmon lies under 5 eV.", "At 633 nm, by axis, ε is −9.8 + 36i along a, −1.9 + 24i along b and 0.53 + 22i along c. Depending on the polarisation, it reflects 68% along a, 58% along b and 55% along c, a contrast of 13 points.", "The absorption of a small sphere of it in water has no strong, clear peak between 0.5 and 5 eV, but rises to 97 μm² per μm³ by 5 eV. The sphere's plasmon needs ε₁ near −3.5 and a small ε₂.", "From 0.61 eV to 1.59 eV, ε₁ is negative for one polarisation and positive for another, and that is the widest of several such stretches. But to count as hyperbolic it has to be larger in size than ε₂ in both, and no such range is 0.05 eV wide. Within that stretch it comes nearest at 1.00 eV, where ε is −5.8 + 34i along a, 6.6 + 31i along b and −11 + 37i along c."]}, "run_times": {"this_property": ["r²SCAN single point with independent-particle optics (12 atoms, 256 k-points, 64-point k-mesh for the optics, 143 bands, k·p interpolation between the k-points): 1.7 min on 4 vCPUs (AMD EPYC)."]}}